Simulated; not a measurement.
{"material": "amorphous As₃₈Se₃₆Te₂₆", "nominal_atomic_percent": {"As": 38.0, "Se": 36.0, "Te": 26.0}, "how_its_cells_were_made": "A learned potential (a NEP) cooled 6 melts of about 100 atoms (starting temperature 1200 K) at 0.7 K/ps, under 0.3 GPa, and another, PET-MAD, annealed them. VASP, in r²SCAN+rVV10 without spin, then relaxed each glass's atoms and volume at 0 K. The melts were cooled under a load, which was chosen to bring six trial glasses near their measured densities. So fast a quench leaves more disorder than a real glass has, and the composition may really crystallise or unmix.", "cell": "Number 6 of 6. One cell's values scatter about the glass's.", "atoms_in_the_cell": {"As": 38, "Se": 36, "Te": 26}, "structure": {"method": "A learned potential's quench, last relaxed in r²SCAN+rVV10 by our DFT code.", "cubic_cell_side_angstrom": 14.667, "positions_angstrom": {"As": [[8.67, 10.24, 2.16], [8.36, 2.11, 13.93], [12.07, 13.41, 0.02], [1.53, 2.59, 9.84], [9.73, 2.65, 2.3], [4.54, 13.33, 2.81], [4.33, 13.02, 13.8], [2.03, 6.35, 2.14], [5.06, 3.1, 9.15], [13.39, 6.96, 13.97], [7.94, 10.28, 8.64], [2.87, 9.53, 0.14], [9.94, 3.86, 0.13], [9.67, 1.2, 8.14], [1.04, 2.15, 12.24], [3.91, 9.7, 10.18], [12.58, 10.45, 7.93], [3.73, 0.62, 0.06], [9.59, 7.9, 6.29], [0.53, 8.41, 9.73], [3.88, 4.1, 4.84], [1.09, 12.79, 0.11], [8.47, 14.65, 4.32], [2.1, 10.65, 11.71], [11.5, 4.23, 6.72], [1.51, 13.98, 5.06], [11.66, 13.41, 5.37], [8.42, 12.24, 11.61], [6.17, 7.52, 6.2], [0.7, 5.11, 5.85], [10.36, 8.07, 12.87], [5.13, 12.21, 7.37], [11.18, 11.07, 14.41], [5.71, 14.59, 10.8], [0.17, 3.72, 3.84], [11.1, 5.41, 10.16], [5.76, 8.49, 1.92], [12.63, 1.67, 10.36]], "Se": [[1.59, 8.71, 2.04], [5.34, 11.9, 1.01], [0.26, 10.74, 10.2], [11.19, 7.05, 0.24], [8.78, 10.16, 5.44], [7.39, 10.12, 10.98], [11.82, 0.19, 8.66], [7.1, 8.01, 8.43], [11.17, 4.96, 4.44], [12.62, 8.19, 12.0], [14.44, 11.84, 1.93], [9.84, 5.49, 7.98], [11.08, 10.26, 2.07], [6.36, 14.13, 13.09], [4.67, 7.99, 14.46], [5.26, 0.76, 1.92], [1.52, 8.69, 12.99], [10.3, 2.26, 6.04], [9.3, 6.32, 11.47], [10.43, 13.57, 3.33], [2.49, 3.8, 6.79], [14.39, 5.71, 2.49], [6.28, 2.26, 11.04], [2.63, 8.52, 8.54], [8.04, 6.54, 5.07], [6.39, 9.67, 5.2], [8.07, 8.02, 1.29], [2.41, 3.07, 3.2], [1.64, 0.19, 1.23], [3.84, 12.01, 9.42], [8.94, 0.69, 1.13], [3.54, 11.15, 5.81], [7.75, 13.68, 9.74], [14.0, 13.37, 13.25], [1.46, 12.0, 6.44], [5.22, 6.49, 3.07]], "Te": [[10.33, 2.96, 10.7], [6.61, 12.76, 4.32], [2.76, 3.94, 13.18], [13.66, 8.1, 7.59], [11.91, 10.74, 5.41], [13.94, 3.63, 8.99], [2.37, 14.57, 11.78], [0.9, 0.05, 9.19], [2.71, 6.56, 4.69], [6.44, 3.64, 0.25], [11.61, 7.46, 4.58], [10.98, 11.95, 11.05], [13.22, 4.62, 12.67], [9.09, 13.61, 6.68], [10.81, 14.38, 12.57], [13.98, 13.82, 3.53], [5.61, 1.55, 5.6], [12.38, 2.9, 14.63], [4.12, 0.03, 7.39], [7.48, 3.89, 2.82], [10.45, 9.43, 9.19], [2.72, 5.63, 11.02], [14.59, 0.86, 6.43], [6.96, 3.28, 7.32], [8.67, 11.82, 0.01], [5.27, 5.54, 10.01]]}}, "density": {"method": "The volume that VASP's r²SCAN+rVV10 gave after the learned potential's quench.", "known_error": "It was about 4% under the measured density in 32 chalcogenide glasses and films.", "g_per_cm3": 4.74}, "thermal_conductivity": {"method": "Calculated by the harmonic theory of Allen and Feldman, in r²SCAN+rVV10 without spin, by our plane-wave PAW DFT code. That relaxed the cell's atoms again at its volume, to 0.003 eV/Å, and found its force constants by perturbation theory, at 300 eV and Γ. They were interpolated to 4×4×4 wavevectors, with the long-ranged forces of the Born charges. A mode's diffusivity sums its couplings to the others by the heat flux, and we gave that sum's delta function a Gaussian's standard deviation of 0.34 meV, which is four spacings of the lower half of the modes. The modes have Bose–Einstein statistics, and the structure is frozen at every temperature. Anharmonicity, the long free paths of sound waves, any electrons' heat and a film's interfaces are left out.", "known_error": "It usually reads low, and it failed its check on changes. For about 35 chalcogenide glasses and films at room temperature, it gave a median of about 0.75 of the measured value, and 0.6 to 1.15 for eight in ten. Most bulk selenides read about 0.7, as did Ge₂Sb₂Te₅, the best-measured film, while one laboratory's films and two Te-rich glasses mostly read high. It followed the changes among bulk Ge–Ga–Se glasses, but among like tellurides it did worse than assuming none. Other temperatures are unchecked, and many such glasses soften or crystallise below 600 K.", "at_300_k_w_per_m_k": 0.128, "along_x_y_and_z_at_300_k_w_per_m_k": [0.129, 0.123, 0.133], "by_temperature_w_per_m_k": {"100 K": 0.118, "150 K": 0.124, "200 K": 0.126, "250 K": 0.127, "300 K": 0.128, "400 K": 0.129, "500 K": 0.129, "600 K": 0.129}}, "dielectric_response": {"method": "Perturbation theory in r²SCAN+rVV10 by our DFT code, on one shifted k-point, with the ions' part from the harmonic modes at Γ. One soft mode can dominate that part in a cell.", "known_error": "These weren't checked against measurements, and defect levels in a quenched cell's gap can inflate them. In 99 chalcogenide cells the electronic constant was a median 6% above that of a method in VASP, and the static one 9%. In this cell, the program warned that the k-points may be too few for this response.", "electronic_dielectric_constant": 10.6, "static_dielectric_constant": 17.3, "mean_born_charges_e": {"As": 1.63, "Se": -1.3, "Te": -0.58}}, "run_times": ["r²SCAN+rVV10 relaxation, perturbation theory with a field and Allen–Feldman sums in our DFT code (100 atoms): 1,335 s on 16 vCPUs (AMD EPYC)."]}